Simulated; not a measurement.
{"formula": "Ba2PtZrO6", "space_group": "Fm-3m", "property": "point defect", "of": {"defect": "F on O's site"}, "method": {"name": "r²SCAN supercell at one k-point, searched from several starting structures in PBEsol, relaxed in VASP, given its energies by single points in our DFT code, corrected for its size, and set against HSE06's band edges", "program": "VASP 6.6.1 for the supercells' structures, with our DFT code for their energies, our DFT code for the band edges and the permittivity, our DFT code for the search for higher spins, and pydefect 0.10.1 for the correction", "known_error": "Twenty donors' levels were 0.15 eV from measured ones on average, but the seven deeper than 0.1 eV were 0.4 off and the worst 1.4; formation energies were 0.5 eV off for Schottky and Frenkel pairs, nearly all in halides, and a like calculation of neutral oxygen vacancies was 0.8 eV off. All those tests but the oxygen vacancies' had VASP's energies for the supercells, and not our DFT code's. For those energies the cells weren't relaxed again in our DFT code, which would usually change the energies only slightly. A capture's relaxation and emission peak are more sensitive to that."}, "notes": ["Charges from +1 to −1 were calculated, in a supercell of 60 atoms whose images lie 10.1 Å apart. There, at one mean-value k-point, away from Γ, VASP relaxed nine defect structures with PBEsol, and then, with r²SCAN, the best at each charge that the defect held. A relaxation stops, often at its first step in the second functional, once it is predicted to gain under 4 meV more in the first or 8 meV in the second, and that gain is counted. One that runs out of steps may have up to 50 meV left. The size correction (after Kumagai and Oba) uses a static permittivity of 19.7.", "The remaining notes are on the crystal's structure and ground state.", "In our tests on compounds of Rh, Ir, Pd, Pt or Au with oxygen or a halogen, the gap in r²SCAN was typically 30 to 50% narrower than HSE06's, which may itself be too wide.", "With spin–orbit coupling a gap in r²SCAN is usually too narrow, so it needn't be nearer the real one than the gap without."], "caution": "Some of these results are doubtful; see the notes after them.", "values": {"host_band_gap_eV": 3.31, "stable_charges": [1, 0, -1], "transition_levels": [{"charges": "+1/0", "above_valence_band_eV": 2.17, "below_conduction_band_eV": 1.14}, {"charges": "0/-1", "above_valence_band_eV": 3.07, "below_conduction_band_eV": 0.25}], "formation_energy_with_fermi_level_at_valence_band_top_eV": {"+1": -0.24, "0": 1.93, "-1": 4.99}, "formation_energy_with_fermi_level_in_mid_gap_eV": 1.42, "growth_for_these_energies": {"favours_the_defect": "most", "chemical_potentials_from_elements_at_0_K_eV": {"F": -3.48, "O": -1.1}, "in_equilibrium_with": ["O₂ gas at 1000 K and 1 bar", "elemental Pt", "solid BaZrO₃ from the Materials Project", "solid BaF₂ from the Materials Project"]}, "unpaired_electrons": {"+1": 0, "0": 1, "-1": 0}, "capture_of_a_carrier": {"charge_before": 0, "captures": "hole", "zero_phonon_line_eV": 2.17, "relaxation_energy_eV": null, "mean_phonon_energy_meV": null, "huang_rhys_factor": null, "classical_barrier_to_nonradiative_capture_eV": null, "emission_peak_if_radiative_eV": null, "emission_width_at_300_K_eV": null}}, "structure": {"cell": {"a": 8.211}, "sites": [["Ba", "8c", 0.25, 0.25, 0.25], ["Pt", "4a", 0, 0, 0], ["Zr", "4b", 0.5, 0.5, 0.5], ["O", "24e", 0.2464, 0, 0]], "relaxed_in": "r²SCAN", "starting_structure": "a calculated one from the Alexandria database"}, "ground_state": {"method": "r²SCAN", "program": "our DFT code", "energy_above_hull_meV_per_atom": 0, "magnetic_order": "none"}, "notes_on_the_results": {"notes": ["Aligned by the mean electrostatic potential, HSE06's valence-band top lies 0.90 eV below r²SCAN's, and its conduction-band bottom 0.47 eV above r²SCAN's, whose gap is 1.95 eV with the supercell's settings. These values leave out spin–orbit coupling, which narrows the ground state's gap by 0.12 eV. Unless it is said below, a deep level stays put while those edges move, so its depth changes by that edge's shift.", "The formation energies and levels are from single points in our DFT code with r²SCAN, at the same k-point, on the structures that VASP relaxed: the perfect cell's and the defect's at charges of +1, 0 and −1. The elements' energies are our DFT code's too, as the chemical potentials are. The structures, the spins, the orbitals that decide which states count and the relaxation that follows a capture are VASP's. So are r²SCAN's own gap and band edges above, and the energy by which the perfect crystal traps a carrier, which therefore compares only roughly with the energies here.", "At a charge of +1, it has 1 Pt at 2.09 Å, 1 Zr at 2.24 Å and 4 Ba at 2.95 Å, where O had 1 Pt at 2.02 Å, 1 Zr at 2.08 Å and 4 Ba at 2.90 Å. At a charge of 0, with one unpaired electron and 64% of the atoms' spin on one Pt, it has 1 Zr at 2.08 Å, 1 Pt at 2.28 Å and 4 Ba at 2.92 Å, where O had 1 Pt at 2.02 Å, 1 Zr at 2.08 Å and 4 Ba at 2.90 Å. At a charge of −1, it has 1 Zr at 2.00 Å, 1 Pt at 2.37 Å and 4 Ba at 2.86 to 2.93 Å, where O had 1 Pt at 2.02 Å, 1 Zr at 2.08 Å and 4 Ba at 2.90 Å, and lies 0.3 Å off the site.", "Where a closed shell's last filled and first empty orbitals lay close in energy and were at least partly localised, our DFT code relaxed it in r²SCAN both without spin and as a triplet. For the charge of −1, where they lay 0.29 eV apart, the triplet puts an electron into the conduction band, and so isn't counted as a state of the defect; its total energy is 0.17 eV higher than the closed shell's. No state with opposed spins and no net moment was sought.", "At a charge of 0 the defect can capture a hole from the valence-band top, which frees 2.17 eV. The energy that the atoms then give to phonons is uncertain, since before they move the captured carrier may lie partly in a band, so it isn't given, and nor is what follows from it. Any error in HSE06's gap passes into these energies. The hole is taken from its band's edge, though by this method it first traps itself in this crystal, by perhaps 0.27 eV, which would lower the zero-phonon line by as much.", "F₂ and O₂ are taken as no richer than at 1000 K and 1 bar, and all else is at 0 K. With the Fermi level less than 0.24 eV above the valence-band top its energy is below zero, so it would form until it had pushed the Fermi level back.", "The level (0/−1) lies inside r²SCAN's own conduction band, and would leave the gap if it moved with that edge to HSE06's. By this method, the last electron at a charge of −1 is bound hardly more deeply, if at all, than one that traps itself in the perfect crystal, which gains 0.40 eV with its self-interaction avoided. So it may belong or pass to the host, and that charge may not be stable. Only the nearest neighbours are listed, so longer bonds may be left out. In such a compound of Pt, HSE06's gap may be too wide as well as too narrow, and the levels' depths err with it. The edges' error also passes into the formation energies of charged states, and of those with a shallow or localised carrier."]}, "run_times": {"this_property": ["Our DFT code, HSE06 single point (10 atoms, 4×4×4 k-mesh): 10 s on 16 vCPUs (AMD EPYC).", "Our DFT code, r²SCAN single point with band energies (10 atoms, 5×5×5 k-mesh, bands at 4 k-points): 10 s on 4 vCPUs (Intel Xeon).", "Our DFT code, r²SCAN DFPT Γ-point phonons, permittivity and Born charges with their ground state (10 atoms, 5×5×5 k-mesh, further k-points of its own for the field's response): 25 s on 16 vCPUs (AMD EPYC).", "pydefect, finite-size charge corrections, 11 runs: 2 to 4 s each on 4 vCPUs (AMD EPYC), summing to 26 s.", "Our DFT code, r²SCAN relaxation of a supercell's atoms, to compare its spins, 2 runs (60 atoms, 1 k-point): 93 s (2 steps) and 5.3 min (spin-polarised, 4 steps) on 4 vCPUs (Intel Xeon).", "Our DFT code, r²SCAN single point, 4 runs (60 atoms, 1 k-point): from 14 s to 37 s (spin-polarised) on 4 vCPUs (Intel Xeon), summing to 1.7 min.", "Its runs, timed or not, include those on the perfect crystal, and any on an element, but not those behind its hull of competing phases."]}}